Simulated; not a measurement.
{"formula": "BiZnCl5", "space_group": "C2/c", "property": "electric field gradients and quadrupole couplings", "method": {"name": "r²SCAN+rVV10", "program": "dft", "known_error": "In our tests on 74 crystals, 83 quadrupole couplings of various elements lay typically 10% from the measured ones, and within 25% four times in five, though small ones can be far off."}, "notes": ["The gradients are for atoms at rest. Vzz is the tensor's principal value of largest size. A coupling is the size of eQVzz/h, for the isotope's tabulated quadrupole moment Q (Stone, IAEA, INDC(NDS)-0833, 2021, and for Bi arXiv:2503.19488). A site's number counts its element's sites in the structure's order. The gradients are calculated with harder PAW data than usual, which can change the gradients at elements other than Bi by about a tenth.", "Spin–orbit coupling is left out, which can move the gradients at and beside Bi. In our tests it moved some heavy elements' by next to nothing, and Bi's in Bi₂Se₃ by over half.", "The remaining notes are on the crystal's structure and ground state.", "Without spin–orbit coupling, the gap in r²SCAN+rVV10 of a compound of Pb, Bi or Po can be far wider than the real one, as it is in PbTe and Bi₂Te₃.", "With spin–orbit coupling a gap in r²SCAN+rVV10 is usually too narrow, so it needn't be nearer the real one than the gap without."], "structure": {"cell": {"a": 10.134, "b": 9.127, "c": 10.129, "beta": 118.98}, "sites": [["Bi", "4c", 0.25, 0.25, 0], ["Zn", "4e", 0, 0.1538, 0.25], ["Cl", "4e", 0, 0.6605, 0.25], ["Cl", "8f", 0.1178, 0.3154, 0.1695], ["Cl", "8f", 0.1654, 0.0371, 0.4628]], "relaxed_in": "r²SCAN+rVV10", "starting_structure": "a calculated one from the Alexandria database"}, "values": {"sites": {"Bi": {"Vzz_1e21_V_per_m2": -6.19, "asymmetry": 0.59, "Vzz_axis": "towards a neighbouring Cl", "isotope": "209Bi", "quadrupole_coupling_size_MHz": 63.2, "highest_NQR_line_MHz": 10.2}, "Zn": {"Vzz_1e21_V_per_m2": -2.09, "asymmetry": 0.36, "isotope": "67Zn", "quadrupole_coupling_size_MHz": 6.18, "highest_NQR_line_MHz": 1.81}, "Cl1": {"Vzz_1e21_V_per_m2": 15.7, "asymmetry": 0.27, "isotope": "35Cl", "quadrupole_coupling_size_MHz": 31.0, "highest_NQR_line_MHz": 15.7}, "Cl2": {"Vzz_1e21_V_per_m2": 12.6, "asymmetry": 0.67, "isotope": "35Cl", "quadrupole_coupling_size_MHz": 24.9, "highest_NQR_line_MHz": 13.4}, "Cl3": {"Vzz_1e21_V_per_m2": 13.2, "asymmetry": 0.62, "isotope": "35Cl", "quadrupole_coupling_size_MHz": 26.1, "highest_NQR_line_MHz": 13.9}}}, "ground_state": {"method": "r²SCAN+rVV10", "program": "dft", "energy_above_hull_meV_per_atom": 59, "magnetic_order": "none"}, "notes_on_the_results": {"notes": ["By Löwdin's projections, Bi's p orbital along the axis of Vzz holds 0.60 electrons, and the two across it 0.59 each on average. These counts move charge from anions to cations, so they compare only between sites with like neighbours, and to about 0.03 electron. In our tests an imbalance of under 0.2 electron followed the gradient poorly."]}, "run_times": {"this_property": ["r²SCAN+rVV10 single point with electric field gradients (14 atoms, 120 k-points, 800 eV cutoff): 54 s on 16 vCPUs (Intel Xeon).", "r²SCAN+rVV10 single point (14 atoms, 120 k-points): 16 s on 16 vCPUs (Intel Xeon).", "Together these used 19 vCPU-minutes."]}}